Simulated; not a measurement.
{"formula": "TaPtGa", "space_group": "F-43m", "property": "point defect", "of": {"defect": "interstitial H"}, "method": {"name": "HSE06 supercell at one k-point, with the atoms held where r²SCAN left them after a search in PBEsol, and corrected for its size", "program": "VASP 6.6.1, with our DFT code for the band gap and the permittivities, our DFT code for the step to the valence-band top, and pydefect 0.10.1 for the correction", "known_error": "Hydrogen's levels were 0.09 eV from measured ones on average in eight semiconductors. Any check of this hybrid's levels against measurement, here or in the notes, used r²SCAN's step from the supercell's highest filled level to the valence-band top. None was repeated with the hybrid's own step, which is used here. That step is calculated in our DFT code, and is taken to be the same in VASP."}, "notes": ["Charges from +1 to −1 were calculated, in a supercell of 48 atoms whose images lie 10.4 Å apart. There, at one mean-value k-point, away from Γ, VASP relaxed twelve defect structures with PBEsol, and then, with r²SCAN, the best at each charge that the defect held. A relaxation stops, often at its first step in the second functional, once it is predicted to gain under 4 meV more in the first or 8 meV in the second, and that gain is counted. One that runs out of steps may have up to 50 meV left. The size correction (after Kumagai and Oba) uses a static permittivity of 24.", "Only its likeliest places were calculated, so a lower one may have been missed. Only the nearest neighbours are listed, so longer bonds may be left out.", "The remaining notes are on the crystal's structure and ground state.", "In an intermetallic compound, boride, carbide or silicide of a transition metal, the gap in r²SCAN can be too wide as well as too narrow.", "With spin–orbit coupling a gap in r²SCAN is usually too narrow, so it needn't be nearer the real one than the gap without."], "structure": {"cell": {"a": 6.018}, "sites": [["Ta", "4a", 0, 0, 0], ["Pt", "4c", 0.25, 0.25, 0.25], ["Ga", "4b", 0.5, 0.5, 0.5]], "relaxed_in": "r²SCAN", "starting_structure": "a calculated one from the Open Quantum Materials Database"}, "values": {"host_band_gap_eV": 1.63, "stable_charges": [1, -1], "transition_levels": [{"charges": "+1/-1", "above_valence_band_eV": 1.13, "below_conduction_band_eV": 0.5}]}, "ground_state": {"method": "r²SCAN", "program": "our DFT code", "energy_above_hull_meV_per_atom": 0, "magnetic_order": "none"}, "notes_on_the_results": {"notes": ["VASP then ran HSE06 on three of the defect's structures and on the perfect cell, with the atoms held. Those are the states that were stable in r²SCAN or might become so, and the hybrid hasn't tested any other charge. The valence-band top is the perfect cell's highest level, moved by HSE06's own step from its k-point to the true top, and the gap of 1.6 eV is HSE06's by our DFT code. These values leave out spin–orbit coupling, which narrows the ground state's gap by 0.16 eV. The step from the perfect cell's highest filled level to the valence-band top is 0.08 eV, by two HSE06 runs in our DFT code on r²SCAN's structures: the perfect supercell at its one k-point, and the crystal's own cell on a k-mesh. Having only one k-point shifts that level, usually downwards through the exact exchange, and counting the step from it cancels that error.", "As the Fermi level rises through the gap, the defect's charge goes from +1 to −1. (+1/−1) lies 1.13 eV above the valence-band top and 0.50 eV below the conduction-band bottom. It takes more than one electron at once (negative U), and there the charge 0 lies 0.33 eV higher.", "Counting from the valence-band top, the study from r²SCAN's energies, in the same gap, has (+1/−1) at 1.18 eV.", "At a charge of +1, it has 1 Pt at 1.65 Å. At a charge of −1, it has 1 Ta at 1.84 Å."]}, "run_times": {"this_property": ["Our DFT code, r²SCAN single point (3 atoms, 6×6×6 k-mesh): 5 s on 4 vCPUs (Intel Xeon).", "Our DFT code, HSE06 single point with band energies (3 atoms, 7×7×7 k-mesh, bands at 3 k-points): 15 s on 16 vCPUs (AMD EPYC).", "Our DFT code, r²SCAN single point with band energies (3 atoms, 7×7×7 k-mesh, bands at 4 k-points): 6 s on 4 vCPUs (Intel Xeon).", "Our DFT code, r²SCAN DFPT Γ-point phonons, permittivity and Born charges with their ground state (3 atoms, 432 k-points, 1,024-point k-mesh for the density and further k-points of its own for the field's response): 24 s on 4 vCPUs (AMD EPYC).", "pydefect, finite-size charge corrections, 14 runs: 2 to 3 s each on 4 vCPUs, summing to 32 s.", "Our DFT code, HSE06 single point of the perfect supercell for the step to the valence-band top (48 atoms, 1 k-point): 58 s on 16 vCPUs (Intel Xeon).", "Our DFT code, HSE06 single point with band edges for the step to the valence-band top (3 atoms, 392 k-points): 21 s on 16 vCPUs (Intel Xeon).", "Its runs, timed or not, include those on the perfect crystal, and the semilocal search for the defect's structures."]}}